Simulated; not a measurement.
{"step": "cyclo[C(CH2)CCHCHCH]* + O* → cyclo[C(CH)CCHCHCH]* + OH*", "face": "Pt(111)", "about": "Part of a network of reactions for the thermal atomic layer deposition of Pt on itself. The slab was cut from the crystal at rev-vdW-DF2's lattice (a = 3.954 Å), and is 6.8 Å thick, with its lowest 50% of atoms held. In rev-vdW-DF2's tests of this slab with Cl, CO and an adatom, a finer k-mesh than the energies' moved an energy of adsorption by up to 0.02 eV (1.5%), a wider cell (where the site was the same) by 0.03 eV (1.7%), and more held layers by 0.04 eV (2.7%), where the percentages are of those energies' mean size.", "method": "Plane-wave PAW DFT in our DFT code. rev-vdW-DF2 made the structures and vibrations, from starts that learned potentials proposed, and r²SCAN+rVV10, optB88-vdW and RPBE are single points on those structures. optB88-vdW is close kin to rev-vdW-DF2, so their agreement shows little, and RPBE has no dispersion, so it binds large fragments too weakly. A star marks what is adsorbed. Each fragment is alone in its cell on a clean face, where a film that grows is crowded and rough. Energies are electronic, with no zero-point energy unless they say so. The slab is Pt76, with its lowest 38 atoms held, in a cell of 1.29 nm² by 25 Å, with a dipole correction. Its k-mesh is 2×2 shifted for structures and 3×3 shifted for energies, which are extrapolated from a Gaussian smearing of 0.2 eV. Each energy had a search for lower electronic states. rev-vdW-DF2's also tested for a magnet, and the other methods have spin only where it found one. Wavenumbers are with the slab held still, so by the reduced mass the stretch of a bond to one of its atoms is too low, by up to about half where that atom is much the lighter. Reactants and products are each at their lowest found, and apart, from runs that aren't among those timed here. Atoms count as bonded within 1.22 times the sum of their covalent radii plus 0.1 Å, and hollows of different stacking aren't told apart.", "search": "The learned potential PET-MAD began 18 scans and 40 guesses with the bonds half made, and refined the lowest, which it also tried at 24 other places. Another learned potential climbed from 32 copies of the lowest tops. DFT tried 2 of the lowest paths, and a lower one may exist. Moves between sites and conformers are taken to be faster than the step. One calculator jumped between all these structures, which is the likely cause of any warning on its trajectory's energy.", "known_errors": ["Against 15 barriers of small molecules on Ru, Rh, Ir and NiAl, derived from measurements (three are those of functionals that match molecular beams, one of them RPBE), the mean absolute error was 0.41 eV (46% of the mean size) in rev-vdW-DF2, 0.50 (55%) in r²SCAN+rVV10, 0.35 (39%) in optB88-vdW and 0.16 (18%) in RPBE. On average rev-vdW-DF2 put the 7 from the gas 0.56 eV (77%) too low, the 5 splittings on the surface 0.29 eV (31%) too low and the 3 recombinations 0.28 eV (22%) too high. In rev-vdW-DF2, 29 differences between them of over 0.2 eV (0.87 on average) were 58% off, and 86% had the right sign. So rev-vdW-DF2 missed our pass mark (0.2 eV and 25%, with differences under 50% off and 85% right in sign). RPBE met it. Trends between faces are barely tested. No measured case had a halogen, a precursor or a large ligand, or was on Mo or a silicide.", "A random 162 steps were searched again on PET-MAD alone, about three times as hard and from another seed. In rev-vdW-DF2 its top was over 0.1 eV lower (about 14% of a typical barrier) in 24, and that much higher in 11. Only 10 of the lower ones were converged saddles that lead to the products, and those were at most 0.5 eV lower.", "As a test of the program alone, VASP made r²SCAN+rVV10 single points on the same structures for 1099 steps of smaller fragments without spin. Its barriers differed from our DFT code's by a mean 0.004 eV (0.6% of their mean size), and by at most 0.03."], "outcome": "The top is a saddle that was converged on DFT's forces, with a negative curvature along its mode. DFT relaxations from its two sides gave the structures before and after it. Those could stop at 0.05 eV/Å, so either may be a shelf and no true minimum.", "top_above_the_reactants_eV": {"rev-vdW-DF2": 1.67, "r²SCAN+rVV10": 1.86, "optB88-vdW": 1.66, "RPBE": 1.52, "range": "0.34 eV, 20% of their mean size (0.20 eV without RPBE)"}, "reaction_energy_eV": {"rev-vdW-DF2": 0.34, "r²SCAN+rVV10": 0.43, "optB88-vdW": 0.29, "RPBE": 0.1, "range": "0.33 eV, 114% of their mean size (0.14 eV without RPBE)", "signs": "agree"}, "rates": {"about": "By transition-state theory, at kT/h over the highest in free energy of the top and the two sides, with no tunnelling, diffusion or count of equivalent paths. Where two fragments meet, a constant is per site, and is to be multiplied by both coverages. The adsorbate's atoms vibrate harmonically on a rigid slab, with imaginary modes and those under 50 cm⁻¹ raised to that, which understates the entropy of what is loosely bound.", "°C": [200, 300, 400], "forward": {"rev-vdW-DF2_zero_point_change_to_the_top_eV": -0.15, "rev-vdW-DF2_prefactor_over_the_top_at_300_°C_per_s": "3.3e+13", "log10_rate_constant_per_s": {"rev-vdW-DF2": [-2.8, 0.1, 2.2], "r²SCAN+rVV10": [-4.8, -1.5, 0.8], "optB88-vdW": [-2.6, 0.2, 2.3], "RPBE": [-1.1, 1.5, 3.4], "range": [3.7, 3.0, 2.6], "range_without_RPBE": [2.2, 1.7, 1.5]}}, "backward": {"rev-vdW-DF2_zero_point_change_to_the_top_eV": -0.12, "rev-vdW-DF2_prefactor_over_the_top_at_300_°C_per_s": "5.9e+12", "log10_rate_constant_per_s": {"rev-vdW-DF2": [-0.2, 2.1, 3.7], "r²SCAN+rVV10": [-1.2, 1.3, 3.0], "optB88-vdW": [-0.6, 1.8, 3.4], "RPBE": [-1.1, 1.4, 3.1], "range": [1.0, 0.8, 0.7], "range_without_RPBE": [1.0, 0.8, 0.7]}}}, "in_rev-vdW-DF2": {"apart": {"cyclo[C(CH2)CCHCHCH]*": "C to 1 Pt (×5); C to 2 Pt", "O*": "O to 3 Pt", "cyclo[C(CH)CCHCHCH]*": "C to 2 Pt (×2); C to 1 Pt (×2)", "OH*": "O to 2 Pt"}, "along_the_path": {"before": {"eV_against_the_top_on_the_structures_mesh": -0.7, "parting_C1–H2_Å": 1.1, "forming_H2–O12_Å": 2.92, "bonded": "C to 1 Pt (×3); C to 3 Pt; O to 3 Pt"}, "top": {"eV_against_the_top_on_the_structures_mesh": 0.0, "parting_C1–H2_Å": 1.35, "forming_H2–O12_Å": 1.28, "bonded": "C to 1 Pt (×3); C to 3 Pt; O to 2 Pt"}, "after": {"eV_against_the_top_on_the_structures_mesh": -0.84, "parting_C1–H2_Å": 2.56, "forming_H2–O12_Å": 0.98, "bonded": "C to 2 Pt (×2); C to 1 Pt (×2); O to 2 Pt"}}, "at_the_top": {"bonds_to_the_slab_Å": {"C1–Pt(s)": [2.06], "C4–Pt(s)": [2.18], "C5–Pt(s)": [1.98, 2.28, 2.51], "C6–Pt(s)": [2.19], "O12–Pt(s)": [2.02, 2.08]}, "own_bonds_Å": {"C1–H2": 1.35, "C1–C4": 1.45, "C4–C5": 1.49, "C5–C6": 1.45, "C6–C8": 1.47, "C4–C10": 1.47, "C8–C10": 1.37}, "bader_charge_e": -0.62, "bader_charges_e": {"C1": -0.21, "C4": -0.06, "C5": -0.15, "C6": -0.06, "C8": -0.01, "C10": -0.02, "O12": -0.76}, "work_function_eV": {"clean": 5.95, "with_it": 5.18}, "d_band_centre_of_the_bonded_atoms_when_clean_eV": -2.18, "largest_move_of_a_slab_atom_Å": 0.37, "wavenumbers_cm-1": "1410i 99 129 209 242 261 307 358 379 455 497 560 598 634 660 737 777 779 797 898 913 998 1030 1066 1098 1109 1199 1233 1276 1336 1361 1471 3013 3075 3115 3132", "structure_Å": "C1 0.00 0.00 1.93; H2 1.26 -0.49 1.89; H3 -0.22 0.78 2.68; C4 -0.86 -1.17 1.99; C5 -0.34 -2.48 1.48; C6 -1.00 -3.53 2.21; H7 -0.50 -4.46 2.50; C8 -1.98 -2.88 3.09; H9 -2.67 -3.42 3.73; C10 -1.88 -1.52 2.98; H11 -2.48 -0.79 3.52; O12 2.23 -1.26 1.57; Pt(s) 0.46 0.70 0.05; Pt(s) -1.75 -1.02 0.00; Pt(s) -1.42 -3.94 0.10; Pt(s) 1.16 -2.39 0.19; Pt(s) 3.32 -0.53 0.05"}}, "run_times": ["a search for a fragment's poses with the learned potential PET-MAD (87 atoms): 607 s on 16 vCPUs (AMD EPYC).", "a search for a step's saddles with the learned potential PET-MAD (88 atoms): 1,439 s on 16 vCPUs (AMD EPYC).", "rev-vdW-DF2 search for a saddle and its ends in our DFT code, with the learned potential PET-MAD choosing the steps (88 atoms): 962 s on 16 vCPUs (AMD EPYC).", "rev-vdW-DF2 relaxation of a slab in our DFT code (76 atoms): 85 s on 16 vCPUs (Intel Xeon).", "rev-vdW-DF2 single point on a slab in our DFT code, with a search for lower electronic states, 3 runs (76 to 88 atoms): 26 to 679 s each on 16 vCPUs (AMD EPYC, Intel Xeon).", "r²SCAN+rVV10 single point on a slab in our DFT code, with a search for lower electronic states, 2 runs (76 to 88 atoms): 201 to 495 s each on 16 vCPUs (AMD EPYC, Intel Xeon).", "optB88-vdW single point on a slab in our DFT code, with a search for lower electronic states, 2 runs (76 to 88 atoms): 106 to 200 s each on 16 vCPUs (AMD EPYC, Intel Xeon).", "RPBE single point on a slab in our DFT code, with a search for lower electronic states, 2 runs (76 to 88 atoms): 88 to 183 s each on 16 vCPUs (Intel Xeon).", "searches for saddles and their ends with a learned potential, and not DFT (88 atoms): 22 s on one shared H100.", "rev-vdW-DF2 force constants of an adsorbate by finite differences in our DFT code, 2 runs (88 atoms): 886 to 1,446 s each on 16 vCPUs (AMD EPYC, Intel Xeon)."]}